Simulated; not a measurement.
{"fragment": "SiF4", "formula": "SiF4", "face": "Mo₅Si₃(110)", "about": "Part of a network of reactions for the thermal atomic layer deposition of Mo5Si3 on itself. The slab was cut from the crystal at rev-vdW-DF2's lattice (a = 9.661, c = 4.905 Å), and is 6.8 Å thick, with its lowest 39% of atoms held and Si outermost. In rev-vdW-DF2 it had the lowest surface energy of 18 endings of 3 low-index faces that aren't polar, each in its smallest cell, at chemical potentials midway between those of the film's equilibria with its two neighbouring solids. In rev-vdW-DF2's tests of this slab with Cl, CO and an adatom, a finer k-mesh than the energies' moved an energy of adsorption by up to 0.01 eV (0.7%), a wider cell (where the site was the same) by 0.010 eV (0.5%), and more held layers by 0.11 eV (5.8%), where the percentages are of those energies' mean size.", "method": "Plane-wave PAW DFT. rev-vdW-DF2 made the structures and vibrations, from starts that learned potentials proposed, and r²SCAN+rVV10, optB88-vdW and RPBE are single points on those structures. optB88-vdW is close kin to rev-vdW-DF2, so their agreement shows little, and RPBE has no dispersion, so it binds large fragments too weakly. A star marks what is adsorbed. Each fragment is alone in its cell on a clean face, where a film that grows is crowded and rough. Energies are electronic, with no zero-point energy unless they say so. The slab is Mo30Si24, with its lowest 21 atoms held, in a cell of 1.01 nm² by 25 Å, with a dipole correction. Its k-mesh is 2×2 shifted for structures and 3×3 for energies, which are extrapolated from a Gaussian smearing of 0.2 eV. Each energy had a search for lower electronic states. rev-vdW-DF2's also tested for a magnet, and the other methods have spin only where it found one. Free molecules and solids were relaxed in rev-vdW-DF2 too, in cells and meshes of their own, and each method has one cutoff for them and the slab. Atoms count as bonded within 1.22 times the sum of their covalent radii plus 0.1 Å, and hollows of different stacking aren't told apart. Wavenumbers are with the slab held still, so by the reduced mass the stretch of a bond to one of its atoms is too low, by up to about half where that atom is much the lighter.", "search": "The learned potential PET-MAD relaxed 112 starts, which were made by bringing the free molecule down onto the face, so a form that lies behind a barrier isn't among them. It then tried 96 changes to the lowest. Another learned potential relaxed 144 more starts. DFT relaxed 5 of the proposed structures.", "known_errors": ["Against 9 binding energies of H, O and small molecules on Ru, Rh and Ir, derived from measurements, the mean absolute error was 0.33 eV (29% of the mean size) in rev-vdW-DF2, 0.49 (43%) in r²SCAN+rVV10, 0.33 (29%) in optB88-vdW and 0.29 (25%) in RPBE. In rev-vdW-DF2, all of them were too strong. RPBE's error is mostly that of NH₃ and two alkanes, which it binds too weakly or not at all. In rev-vdW-DF2, 7 differences between them of over 0.2 eV (0.61 on average) were 25% off, and 100% had the right sign. So rev-vdW-DF2 missed our pass mark (0.2 eV and 25%, with differences under 50% off and 85% right in sign). Trends between faces are barely tested. No measured case had a halogen, a precursor or a large ligand, or was on Mo or a compound.", "A random 75 early fragments were searched again, about three times as hard and from another seed. In rev-vdW-DF2 that found a state over 0.1 eV lower (3% of a mean formation energy) in 6 of them, by at most 0.8 eV. The larger ones among them had had about 50 to 65 starts on PET-MAD, where later ones have 112."], "adsorption_energy_eV": {"reaction": "SiF4(g) → SiF4*", "rev-vdW-DF2": -0.22, "r²SCAN+rVV10": -0.28, "optB88-vdW": -0.3, "RPBE": 0.09, "range": "0.39 eV, 175% of their mean size (0.08 eV without RPBE)", "signs": "differ, but only by RPBE's"}, "formation_energy_eV": {"reaction": "4 HF(g) + SiH4(g) → SiF4* + 4 H2(g)", "rev-vdW-DF2": -5.38, "r²SCAN+rVV10": -5.81, "optB88-vdW": -5.66, "RPBE": -4.54, "range": "1.27 eV, 24% of their mean size (0.43 eV without RPBE)", "signs": "agree"}, "desorption": {"about": "Whole, by detailed balance with an ideal gas, assuming that every collision sticks with no barrier, on 15 sites a nm². It may react sooner. The adsorbate's atoms vibrate harmonically on a rigid slab, with imaginary modes and those under 50 cm⁻¹ raised to that, which understates the entropy of what is loosely bound.", "°C": [200, 300, 400], "rev-vdW-DF2_zero_point_change_on_adsorbing_eV": 0.02, "free_energy_of_adsorption_at_10_Pa_eV": {"rev-vdW-DF2": [0.85, 1.06, 1.26], "r²SCAN+rVV10": [0.8, 1.0, 1.21], "optB88-vdW": [0.77, 0.98, 1.18]}, "log10_rate_constant_per_s": {"rev-vdW-DF2": [12.9, 13.2, 13.3], "r²SCAN+rVV10": [12.4, 12.7, 12.9], "optB88-vdW": [12.1, 12.4, 12.7], "range": [0.8, 0.8, 0.6]}, "unbound_at_this_structure_or_too_weakly_bound_for_a_rate_in": ["RPBE"]}, "in_rev-vdW-DF2": {"bonded": "no bond to the slab", "bonds_to_the_slab_Å": "none, and the nearest contact is 3.61 Å", "own_bonds_Å": {"F1–Si2": 1.57, "Si2–F3": 1.57, "Si2–F4": 1.57, "Si2–F5": 1.57}, "bader_charge_e": -0.06, "bader_charges_e": {"F1": -0.85, "Si2": 3.31, "F3": -0.85, "F4": -0.85, "F5": -0.83}, "work_function_eV": {"clean": 4.92, "with_it": 4.89}, "largest_move_of_a_slab_atom_Å": 0.0, "wavenumbers_cm-1": "11 12 20 31 33 36 249 249 358 364 365 752 972 975 983", "structure_Å": "F1 0.00 0.00 2.72; Si2 1.42 0.45 3.22; F3 2.52 -0.54 2.68; F4 1.72 1.91 2.71; F5 1.45 0.44 4.79"}, "run_times": ["a search for a fragment's poses with the learned potential PET-MAD (59 atoms): 449 s on 16 vCPUs (Intel Xeon).", "relaxations with a learned potential, and not DFT (59 atoms): 21 s on one shared H100.", "rev-vdW-DF2 relaxation of a slab, 6 runs (54 to 59 atoms): 20 to 289 s each on 16 vCPUs (AMD EPYC, Intel Xeon).", "rev-vdW-DF2 single point on a slab, with a search for lower electronic states, 3 runs (54 to 59 atoms): 17 to 296 s each on 16 vCPUs (AMD EPYC, Intel Xeon).", "r²SCAN+rVV10 single point on a slab, with a search for lower electronic states, 2 runs (54 to 59 atoms): 51 to 162 s each on 16 vCPUs (AMD EPYC).", "optB88-vdW single point on a slab, with a search for lower electronic states, 2 runs (54 to 59 atoms): 28 to 41 s each on 16 vCPUs (AMD EPYC, Intel Xeon).", "RPBE single point on a slab, with a search for lower electronic states, 2 runs (54 to 59 atoms): 26 to 41 s each on 16 vCPUs (AMD EPYC, Intel Xeon).", "rev-vdW-DF2 force constants of an adsorbate by finite differences in the DFT code (59 atoms): 666 s on 16 vCPUs (Intel Xeon)."]}